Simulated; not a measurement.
{"step": "Al(CH3)3* → Al(CH3)2* + CH3*", "covered_by": "F*, 12 in the cell, or 11.8 a nm²", "face": "Ru(0001)", "about": "Part of a network of reactions for the thermal atomic layer deposition of Ru on itself. The slab was cut from the crystal at rev-vdW-DF2's lattice (a = 2.711, c = 4.276 Å), and is 6.4 Å thick, with its lowest 50% of atoms held. In rev-vdW-DF2's tests of this slab with Cl, CO and an adatom, a finer k-mesh than the energies' moved an energy of adsorption by up to 0.01 eV (0.5%), a wider cell (where the site was the same) by 0.01 eV (0.6%), and more held layers by 0.07 eV (3.3%), where the percentages are of those energies' mean size.", "method": "Plane-wave PAW DFT in our DFT code. rev-vdW-DF2 made the structures and vibrations, from starts that learned potentials proposed, and r²SCAN+rVV10, optB88-vdW and RPBE are single points on those structures. optB88-vdW is close kin to rev-vdW-DF2, so their agreement shows little. RPBE has no dispersion, so it binds large fragments too weakly, to the slab and to each other. A star marks what is adsorbed. Energies are electronic, with no zero-point energy unless they say so. PET-MAD ran with D3 dispersion. The slab is Ru64, with its lowest 32 atoms held, in a cell of 1.02 nm² by 25 Å, with a dipole correction. Its k-mesh is 2×2 shifted for structures and 3×3 shifted for energies, which are extrapolated from a Gaussian smearing of 0.2 eV. Each energy had a search for lower electronic states. rev-vdW-DF2's also tested for a magnet, and the other methods have spin only where it found one. In a bond or a structure the slab's atoms are marked (s) and the layer's (l), and z is from the slab's highest atom under the layer alone. Atoms count as bonded within 1.22 times the sum of their covalent radii plus 0.1 Å, and hollows of different stacking aren't told apart. Wavenumbers are with the slab held still, so by the reduced mass the stretch of a bond to one of its atoms is too low, by up to about half where that atom is much the lighter. The layer is held still too, so the stretch of a heavy atom's bond to one of its light atoms can be several times too low. The layer's copies are spectators, and whatever the equation names is added to them. Every structure has that same count, which stay whole on the slab but are arranged anew, and its energy is taken against the layer alone, as its own search arranged it, which needn't be the lowest way. What is added can squeeze the spectators into the rest of a small cell, which can cost more than on a wide face at this coverage. Only a metal atom that is added, bare or in a complex, may bond to spectators, and not if one of its ligands is their like. Any other bond to one counts as another species, and so as another step. Whether such a layer would form, or last at a process's temperature, isn't tested here. Each reactant and product is at its lowest found, in a cell of its own with the whole layer. But Al(CH3)3* was sought by landing the free molecule, so a lower form may lie behind a barrier. A path may pass through such a form, and the values still count from the given one.", "the_layer_alone_in_rev-vdW-DF2": {"copies_by_their_bonds": {"F to 3 Ru": 8, "F to 1 Ru": 4}}, "search": "The learned potential PET-MAD began 18 scans and 40 guesses with the bonds half made, tried tops in 64 further arrangements of the spectators, and refined the lowest. DFT tried 2 of its lowest paths, and a lower one may exist. Moves between sites, of the spectators too, are taken to be faster than the step.", "known_errors": ["Against 15 barriers of small molecules on Ru, Rh, Ir and NiAl, derived from measurements (three are those of functionals that match molecular beams, one of them RPBE), the mean absolute error was 0.41 eV (46% of the mean size) in rev-vdW-DF2, 0.50 (55%) in r²SCAN+rVV10, 0.35 (39%) in optB88-vdW and 0.16 (18%) in RPBE. On average rev-vdW-DF2 put the 7 from the gas 0.56 eV (77%) too low, the 5 splittings on the surface 0.29 eV (31%) too low and the 3 recombinations 0.28 eV (22%) too high. In rev-vdW-DF2, 29 differences between them of over 0.2 eV (0.87 on average) were 58% off, and 86% had the right sign. So rev-vdW-DF2 missed our pass mark (0.2 eV and 25%, with differences under 50% off and 85% right in sign). RPBE met it. Trends between faces are barely tested. No measured case had a halogen, a precursor or a large ligand, or was on Mo or a silicide.", "In all 26 whole reactions that were checked against tabulated enthalpies (of metal halides, carbonyls and RuO₄), all four methods put the way from the gaseous precursor to the film too far uphill, by a mean 1.6 to 1.9 eV a molecule (47% to 57% of the mean size). Their spread doesn't show this error, and how it's shared among the steps is unknown.", "That check is of clean faces. Among spectators only two values were checked, water's binding among O on Ru and CO's barrier to burning among O on Rh (with 0.44 of a layer, against the measured 0.5), and the mean absolute error was 0.18 eV (20% of the mean size) in rev-vdW-DF2, 0.33 (37%) in r²SCAN+rVV10, 0.18 (21%) in optB88-vdW and 0.27 (30%) in RPBE. These are too few for a pass.", "A lower arrangement may exist. A fragment that is no step's reactant has seldom had such a start.", "Of 161 random states and tops on covered faces, a search twice as long from another seed found one lower by over 0.1 eV for 29 (18%), by 1.12 eV at most, and only a higher one for 25. It found one for 1 of the 2 that had none.", "In 14 random cases with no spin in the narrower cells, VASP's r²SCAN+rVV10 gave the saddles' heights over their two ends within 0.008 eV of this program's on average (1.0% of their mean size), and 0.04 eV at worst."], "outcome": "On the lowest proposed path DFT found no saddle, and its start relaxed straight to the products. The top is no stationary point: DFT relaxed it with its reacting coordinates held where PET-MAD's path was highest, and with springs on any other bond within the adsorbate that was about to part.", "top_above_the_reactants_eV": {"covered": {"rev-vdW-DF2": -0.1, "r²SCAN+rVV10": 0.21, "optB88-vdW": -0.27, "RPBE": -0.83, "range": "1.04 eV, 295% of their mean size (0.48 eV without RPBE)"}}, "top_above_the_free_molecule_eV": {"covered": {"rev-vdW-DF2": -1.8, "r²SCAN+rVV10": -1.99, "optB88-vdW": -1.97, "RPBE": -0.5, "range": "1.49 eV, 95% of their mean size (0.19 eV without RPBE)", "signs": "agree"}}, "rates": {"about": "By transition-state theory, at kT/h over the highest in free energy of the top and the two sides, with no tunnelling, diffusion or count of equivalent paths. Where two fragments meet, a constant is per site, and is to be multiplied by both coverages. The adsorbate's atoms vibrate harmonically on a rigid slab, with imaginary modes and those under 50 cm⁻¹ raised to that, which understates the entropy of what is loosely bound. They leave out the layer's own vibrations and the entropy of its arrangements. The products apart have no energy here, so no rise to them is counted.", "°C": [200, 300, 400], "forward": {"rev-vdW-DF2_zero_point_change_to_the_top_eV": -0.02, "rev-vdW-DF2_prefactor_over_the_top_at_300_°C_per_s": "1.6e+14", "log10_rate_constant_per_s": {"rev-vdW-DF2": [13.0, 13.1, 13.1], "r²SCAN+rVV10": [12.1, 12.6, 12.9], "optB88-vdW": [13.0, 13.1, 13.1], "RPBE": [13.0, 13.1, 13.1], "range": [0.9, 0.5, 0.2], "range_without_RPBE": [0.9, 0.5, 0.2]}}, "from_the_gas": {"about": "Of an ideal gas that is trapped at every collision, and then either leaves or takes this step, on 15 sites a nm². It assumes a free way to where the path begins, which may be a ready hole in the layer, so the real chance may be orders of magnitude lower.", "collisions_per_site_and_s_at_10_Pa": [9500.0, 8600.0, 8000.0], "log10_chance_per_collision_if_the_way_in_is_free": {"rev-vdW-DF2": [0.0, 0.0, 0.0], "r²SCAN+rVV10": [0.0, 0.0, 0.0], "optB88-vdW": [0.0, 0.0, 0.0], "RPBE": [-11.6, -10.7, -10.1], "range": [11.6, 10.7, 10.1], "range_without_RPBE": [0.0, 0.0, 0.0]}}}, "in_rev-vdW-DF2": {"apart": {"Al(CH3)3*": "C to 1 Ru (×2); Al to a spectator's F", "CH3*": "C to 2 Ru"}, "along_the_path": {"top": {"eV_against_the_top_on_the_structures_mesh": 0.0, "parting_Al1–C6_Å": 3.15, "bonded": "C to 1 Ru; Al to a spectator's F"}, "after": {"eV_against_the_top_on_the_structures_mesh": 0.01, "parting_Al1–C6_Å": 2.93, "bonded": "C to 1 Ru; Al to a spectator's F"}}, "at_the_top": {"bonds_to_the_slab_Å": {"C6–Ru(s)": [2.13]}, "own_bonds_Å": {"Al1–C2": 1.94, "Al1–C10": 1.94}, "bader_charge_e": 0.81, "bader_charges_e": {"Al1": 2.3, "C2": -0.76, "C6": -0.26, "C10": -0.76}, "work_function_eV": {"the_layer_alone": 7.5, "with_it": 6.27}, "wavenumbers_cm-1": "21i 19 57 88 93 152 157 162 189 205 263 364 433 573 584 630 663 686 702 722 739 1119 1191 1193 1367 1373 1393 1393 1397 1401 2911 2936 2941 3005 3007 3015 3027 3031 3036", "to_the_nearest_spectators_Å": ["Al1–F(l) 1.74", "H7–F(l) 2.20", "H8–F(l) 2.42"], "structure_Å": "Al1 0.00 0.00 3.79; C2 -0.56 1.68 4.58; H3 -0.58 1.64 5.68; H4 0.14 2.48 4.27; H5 -1.56 1.99 4.23; C6 -2.44 -1.04 2.10; H7 -1.62 -1.68 2.46; H8 -3.40 -1.46 2.45; H9 -2.37 0.01 2.43; C10 0.45 -1.71 4.58; H11 -0.10 -1.88 5.51; H12 0.26 -2.55 3.90; H13 1.53 -1.74 4.82; Ru(s) -2.37 -1.24 -0.02; F(l) 0.26 0.12 2.08; F(l) -0.88 -3.66 1.88; F(l) -3.80 -3.78 1.88"}}, "notes": ["On the clean face's lowest proposed path DFT found no saddle, as it only falls towards the products, so there is no top to compare.", "Al(CH3)3* is bound differently on the clean face (Al to 3 Ru; C to 1 Ru (×3)), so the two faces' values are of unlike states.", "Where a top lies below the reactants or the products, the barrier is only the rise to the higher of those.", "In RPBE the reactant lies above the free molecule at this structure, so barriers and rates from that state mean little there."], "doubts": ["The barrier to getting through the layer from the gas has no estimate here, and may be what limits this step.", "Some of these results are doubtful; see the notes after them."], "notes_on_the_results": {"doubts": ["On PET-MAD 30 of 56 starts of Al(CH3)3* broke up, so it may split where it reaches the slab, as most of those starts put it in a ready hole in the layer. Its state is only the lowest that stayed whole.", "In rev-vdW-DF2 2 of 5 starts of Al(CH3)3* on the clean face didn't stay as they were. The lowest of those became Al(CH3)* + 2 CH3*, 0.56 eV below the given state, which may be short-lived.", "Another path has a saddle in rev-vdW-DF2, at +0.90 eV from this top."]}, "run_times": ["a search for a fragment's layers with the learned potential PET-MAD (88 atoms): 1,569 s on 16 vCPUs (AMD EPYC).", "anneals by molecular dynamics, and relaxations with a learned potential, and not DFT (76 atoms): 120 s on one shared H100.", "relaxations with a learned potential, and not DFT (76 atoms): 2 s on one shared H100.", "rev-vdW-DF2 relaxation of a slab in our DFT code, 4 runs (76 atoms): 44 to 110 s each on 16 vCPUs (AMD EPYC).", "rev-vdW-DF2 single point on a slab in our DFT code, with a search for lower electronic states, 4 runs (76 to 89 atoms): 115 to 426 s each on 16 vCPUs (AMD EPYC, Intel Xeon).", "a search for a fragment's poses with the learned potential PET-MAD (77 atoms): 966 s on 16 vCPUs (Intel Xeon).", "a search for a step's saddles with the learned potential PET-MAD, 2 runs (77 to 89 atoms): 1,074 to 3,171 s each on 16 vCPUs (AMD EPYC, Intel Xeon).", "a search for a fragment's poses among spectators with the learned potential PET-MAD (89 atoms): 772 s on 16 vCPUs (Intel Xeon).", "rev-vdW-DF2 search for a saddle and its ends in our DFT code, with the learned potential PET-MAD choosing the steps (89 atoms): 615 s on 16 vCPUs (AMD EPYC).", "r²SCAN+rVV10 single point on a slab in our DFT code, with a search for lower electronic states, 2 runs (76 to 89 atoms): 130 to 164 s each on 16 vCPUs (AMD EPYC).", "optB88-vdW single point on a slab in our DFT code, with a search for lower electronic states, 2 runs (76 to 89 atoms): 85 to 162 s each on 16 vCPUs (Intel Xeon).", "RPBE single point on a slab in our DFT code, with a search for lower electronic states, 2 runs (76 to 89 atoms): 51 to 68 s each on 16 vCPUs (AMD EPYC, Intel Xeon).", "rev-vdW-DF2 force constants of an adsorbate by finite differences in our DFT code, 3 runs (89 atoms): 453 to 1,456 s each on 16 vCPUs (AMD EPYC, Intel Xeon)."]}